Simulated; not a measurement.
{"formula": "CuGePSe", "space_group": "R3m", "property": "surface energy and work function", "of": {"face": "(1 0 -1 1)", "terminations": ["half a plane of Cu, with Se at 1.24 Å beneath it as cut", "half a plane of Cu, with P at 0.38 Å beneath it as cut"]}, "method": {"name": "r²SCAN on a slab", "program": "dft", "known_error": "In our r²SCAN tests, work functions were 0.2 eV too low on average and up to 0.7 (37 faces of 16 crystals), and five elements' mean surface energies within 21% of measurement; compounds' are untested."}, "notes": ["The surface stress is rough: in our test on one face of a metal, it went from 0.8 to 1.9 N/m with the mesh and the thickness.", "The cut leaves half of one plane on each side, and a face that ends in a whole plane can have very different values.", "The cut breaks 6.0 Cu–Se (2.37 Å), 4.0 Ge–P (2.42 Å) and 2.0 Cu–P (2.20 Å) bonds per nm², for the two new faces together.", "The slab's two sides differ, so its energy and stress are their means, and any pair of numbers is in the order of the terminations.", "The slab is bare and stoichiometric. A learned potential (PET-OMat) chose its cut and starting positions, from which r²SCAN relaxed it, with its middle held. A reconstruction may have been missed, and no other thickness was tried.", "The remaining notes are on the crystal's structure and ground state.", "r²SCAN puts Cu's and Ag's filled d levels too high, so such a compound's gap is typically 0.6 to 1.1 eV too narrow, and can close."], "caution": "Some of these results are doubtful; see the notes after them.", "values": {"mean_surface_energy_J_per_m2": 0.75, "work_function_eV": [5.49, 5.73], "mean_tensile_surface_stress_averaged_over_directions_N_per_m": 1.0, "outer_atoms_move_out_from_slab_middle_A": [{"Cu": -1.78}, {"Cu": -0.75}]}, "structure": {"cell": {"a": 3.845, "c": 19.057}, "sites": [["Cu", "3a", 0, 0, 0], ["Ge", "3a", 0, 0, 0.4991], ["P", "3a", 0, 0, 0.1153], ["Se", "3a", 0, 0, 0.6228]], "relaxed_in": "r²SCAN", "starting_structure": "a calculated one from the Materials Project", "slab": {"atoms": 40, "thickness_A": 16.4, "surface_cell": {"a": 6.73, "b": 7.69, "gamma": 73.4}}}, "ground_state": {"method": "r²SCAN", "program": "dft", "energy_above_hull_meV_per_atom": 24, "magnetic_order": "none"}, "notes_on_the_results": {"notes": ["Relaxing moves Cu atoms by up to 1.8 Å, so the values are of a face that has rearranged, and may no longer end as it was cut.", "Another cut of this face gives 0.67 J/m², as the mean of its two sides."]}, "run_times": {"this_property": ["The learned potential PET-OMat, first guess at the structure, which DFT may not use (4 atoms): 9 s on 4 vCPUs (AMD EPYC).", "The learned potential PET-OMat, screening and relaxations of candidate slabs, 3 runs (at most 112 atoms): from 22 s (1 face) to 2.5 min (12 faces) on 16 vCPUs (AMD EPYC), summing to 3.6 min.", "r²SCAN relaxation in a fixed cell, 2 runs (cell with vacuum): 33 s (8 atoms, 100 k-points, 5 steps) and 1.8 min (20 atoms, 60 k-points, 6 steps) on 4 vCPUs.", "r²SCAN relaxation in a fixed cell, 2 runs (40 atoms, 30 k-points, cell with vacuum, 6 steps): 1.7 to 2.2 min each on 16 vCPUs (AMD EPYC).", "r²SCAN single point, 4 runs: from 40 s (8 atoms, 1,440 k-points) to 2.5 min (40 atoms, 72 k-points, cell with vacuum) on 16 vCPUs, summing to 6.0 min.", "r²SCAN single point, 3 runs: from 21 s (8 atoms, 225 k-points, cell with vacuum) to 81 s (4 atoms, 2,475 k-points) on 4 vCPUs, summing to 2.9 min.", "Together these used 4.0 vCPU-hours.", "These runs were for 4 cuts of its faces together."]}}